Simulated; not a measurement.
{"formula": "FeRuIrGa", "space_group": "F-43m", "property": "magnetic moments under pressure", "method": {"name": "r²SCAN, from cells of slightly less and more volume with the shape and atoms relaxed, at 0 K", "program": "dft", "known_error": "In our tests of r²SCAN on three strongly magnetic metals, the net moment's fall with pressure was within 12% of the measured one in two of them, but three times too small in YFe₂, and in 29 crystals whose d ln m/d ln V was 1 or more, another meta-GGA found no magnetic order in half, and typically differed by a factor of two in the rest."}, "notes": ["The values leave out spin–orbit coupling.", "The remaining notes are on the crystal's structure and ground state.", "r²SCAN can give a metal moments that are too large, or that the real one lacks, and can choose the wrong order."], "structure": {"cell": {"a": 5.989}, "sites": [["Fe", "4a", 0, 0, 0], ["Ru", "4c", 0.25, 0.25, 0.25], ["Ir", "4d", 0.75, 0.75, 0.75], ["Ga", "4b", 0.5, 0.5, 0.5]], "relaxed_in": "r²SCAN", "starting_structure": "a calculated one from the Alexandria database"}, "values": {"log_moment_slope_with_log_volume": 0.33, "hydrostatic_bulk_modulus_GPa": 247}, "ground_state": {"method": "r²SCAN", "program": "dft", "energy_above_hull_meV_per_atom": 0, "magnetic_order": "ferromagnetic"}, "notes_on_the_results": {"notes": ["With 2% less and more volume (steps of 0.02 in ln V), and the shape and atoms relaxed, in the same magnetic order, the pressure changes by +5.18 and −4.70 GPa, which is a bulk modulus of 247 GPa.", "The integral of the spin density's size, which is 1.13 μB per atom, changes by −0.65% when squeezed and by +0.69% when stretched, so d ln m/d ln V is 0.33. The net moment changes by −0.013 and +0.015 μB per formula unit."]}, "run_times": {"this_property": ["r²SCAN relaxation in a fixed cell, 3 runs (4 atoms, 16×16×16 k-mesh, spin-polarised, 1 step): 8 to 9 s each on 16 vCPUs (AMD EPYC), summing to 25 s."]}}